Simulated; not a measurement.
{"formula": "CsKHgO2", "space_group": "I4mm", "property": "electric field gradients and quadrupole couplings", "method": {"name": "r²SCAN", "program": "dft", "known_error": "These runs use's own PAW data, which differ from the ground state's."}, "notes": ["The gradients are for atoms at rest. Vzz is the tensor's principal value of largest size. A coupling is the size of eQVzz/h, for the isotope's tabulated quadrupole moment Q (Stone, IAEA, INDC(NDS)-0833, 2021). A site's number counts its element's sites in the structure's order.", "Spin–orbit coupling is left out, which can move the gradients at and beside Hg. In our tests it moved some heavy elements' by next to nothing, and Bi's in Bi₂Se₃ by over half.", "We haven't compared a gradient at Hg with measurement, so the known error doesn't cover it.", "The remaining notes are on the crystal's structure and ground state.", "The gap in r²SCAN is typically 20 to 30% too narrow, by our tests."], "structure": {"cell": {"a": 4.205, "c": 14.334}, "sites": [["Cs", "2a", 0, 0, 0], ["K", "2a", 0, 0, 0.3355], ["Hg", "2a", 0, 0, 0.6671], ["O", "2a", 0, 0, 0.5299], ["O", "2a", 0, 0, 0.8044]], "relaxed_in": "r²SCAN", "starting_structure": "a calculated one from the Open Quantum Materials Database"}, "values": {"sites": {"Cs": {"Vzz_1e21_V_per_m2": 11.3, "asymmetry": 0.0, "isotope": "133Cs", "quadrupole_coupling_size_MHz": 0.94, "highest_NQR_line_MHz": 0.201}, "K": {"Vzz_1e21_V_per_m2": 1.46, "asymmetry": 0.0, "isotope": "39K", "quadrupole_coupling_size_MHz": 2.14, "highest_NQR_line_MHz": 1.07}, "Hg": {"Vzz_1e21_V_per_m2": -80.8, "asymmetry": 0.0, "Vzz_axis": "along c (towards a neighbouring O)", "isotope": "201Hg", "quadrupole_coupling_size_MHz": 756, "highest_NQR_line_MHz": 378}, "O1": {"Vzz_1e21_V_per_m2": 15.4, "asymmetry": 0.0, "isotope": "17O", "quadrupole_coupling_size_MHz": 9.51, "highest_NQR_line_MHz": 2.85}, "O2": {"Vzz_1e21_V_per_m2": 12.6, "asymmetry": 0.0, "isotope": "17O", "quadrupole_coupling_size_MHz": 7.83, "highest_NQR_line_MHz": 2.35}}}, "ground_state": {"method": "r²SCAN", "program": "dft", "energy_above_hull_meV_per_atom": 41, "magnetic_order": "none"}, "run_times": {"this_property": ["r²SCAN single point with electric field gradients (5 atoms, 400 k-points): 9 s on 4 vCPUs (Intel Xeon)."]}}